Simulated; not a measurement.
{"formula": "Ga3AlP4", "space_group": "P-43m", "property": "a dopant's or impurity's charge states, levels and formation energy", "of": {"defect": "Re on Al's site"}, "series": ["Guests on Al's site in Ga3AlP4 (P-43m)", "Re on Al's site in different crystals"], "results": {"r²SCAN": {"method": {"name": "r²SCAN supercell at one k-point, searched from several starting structures in PBEsol, corrected for its size, and set against HSE06's band edges, with the energies of the states that are stable or nearly so from a larger supercell of 96 atoms", "program": "VASP 6.6.1 for the supercells and the alignment of the band edges, and our DFT code for the host's permittivities, gap in HSE06 and competing phases, with our own scripts for the search, the relaxations and the size correction", "known_error": "As it's run here, against 33 measured levels of 4d and 5d metals on a site (21 in Si or Ge), this method was 0.18 eV off on average, or 14% of the gap (35% at worst), and mostly too high, where guessing mid-gap is 26% off. Any that it didn't find in the gap (5) count as at its edge. That passed our mark. The tests of the method as it's run here weren't blind: the calculation, and our rules for which values count, were refined after results on those cases had been seen, though nothing was fitted to them. Formation energies were checked only for 8 interstitial 3d metals in Si, and were 0.43 eV (16%) from measured ones on average, and mostly too low.", "formation_energies": "They are VASP's, all lowered by 0.02 eV, which is our DFT code's difference from it on single points at a charge of 0, each with its own elements. That is because VASP's PAW files here are lighter."}, "values": {"host_band_gap_in_HSE06_eV": 2.29, "stable_charges": [2, 1, 0, -1], "transition_levels": [{"charges": "+2/+1", "above_valence_band_eV": 0.14, "below_conduction_band_eV": 2.14}, {"charges": "+1/0", "above_valence_band_eV": 0.56, "below_conduction_band_eV": 1.73}, {"charges": "0/-1", "above_valence_band_eV": 1.89, "below_conduction_band_eV": 0.4}], "formation_energy_with_fermi_level_at_valence_band_top_eV": {"+2": 1.5, "+1": 1.65, "0": 2.2, "-1": 4.09, "-2": 6.48, "-3": 9.28}, "formation_energy_with_fermi_level_in_mid_gap_eV": 2.2, "growth_for_these_energies": {"favours_the_defect": "most", "chemical_potentials_from_elements_at_0_K_eV": {"Re": -0.13, "Al": -0.83}, "in_equilibrium_with": ["solid Re₂P from the Materials Project", "solid Re₃P₄ from the Materials Project", "solid AlP from the Materials Project"]}, "unpaired_electrons": {"+2": 2, "+1": 1, "0": 0, "-1": 1}, "capture_of_a_carrier": {"charge_before": 1, "captures": "electron", "zero_phonon_line_eV": 1.73, "relaxation_energy_eV": 0.1, "mean_phonon_energy_meV": null, "huang_rhys_factor": null, "classical_barrier_to_nonradiative_capture_eV": null, "emission_peak_if_radiative_eV": 1.63, "emission_width_at_300_K_eV": 0.17}}, "bader_charges": {"method": "Bader's partition of r²SCAN's density in our DFT code, on VASP's structures and spins, in units of e. They are usually much smaller than formal charges.", "by_the_cell's_charge": {"+2": {"guest": 0.73, "atom_that_it_replaces": 2.21, "nearest_neighbours": [{"element": "P", "count": 4, "mean_charge": -0.72, "in_the_perfect_crystal": -1.24}]}, "+1": {"guest": 0.65, "atom_that_it_replaces": 2.21, "nearest_neighbours": [{"element": "P", "count": 4, "mean_charge": -0.76, "in_the_perfect_crystal": -1.24}]}, "0": {"guest": 0.56, "atom_that_it_replaces": 2.21, "nearest_neighbours": [{"element": "P", "count": 4, "mean_charge": -0.78, "in_the_perfect_crystal": -1.24}]}, "−1": {"guest": 0.46, "atom_that_it_replaces": 2.21, "nearest_neighbours": [{"element": "P", "count": 4, "mean_charge": -0.8, "in_the_perfect_crystal": -1.24}]}}}, "second_code": {"method": "Our DFT code repeated the stable states in r²SCAN as single points on VASP's structures and spins, with its own PAW files and its own energies of the elements. It then searched each for a lower electronic state, with the spin free and the atoms held. The structures, the band edges, any change in a larger supercell and any hydrogen-like estimate are taken from the first calculation, so those aren't checked.", "levels_above_valence_band": {"(+2/+1)": {"VASP_eV": 0.14, "dft_eV": 0.15, "difference_as_percent_of_the_gap": 0.4}, "(+1/0)": {"VASP_eV": 0.56, "dft_eV": 0.57, "difference_as_percent_of_the_gap": 0.4}, "(0/−1)": {"VASP_eV": 1.89, "dft_eV": 1.88, "difference_as_percent_of_the_gap": -0.4}}, "formation_energy_from_the_elements_in_mid_gap": {"VASP_eV": 2.93, "dft_eV": 2.91, "difference_as_percent": -0.8}, "search_by_charge": {"+2": "It found no state more than 0.05 eV lower.", "+1": "It found no state more than 0.05 eV lower.", "0": "It found no state more than 0.05 eV lower.", "−1": "It found no state more than 0.05 eV lower."}}, "g0w0": {"method": "Our DFT code ran G₀W₀ from r²SCAN, without spin–orbit coupling, on the host's own cell, with a k-mesh of 3×3×3, and on the defect's closed shells, with the supercell's 48 sites and one k-point. A closed shell's quasiparticle gives the level with the atoms held, and our own code corrects that for the cell's size, taking its charge as a point. VASP's energy of the relaxation that follows is added where an electron leaves, and subtracted where one arrives. A level that takes several electrons at once is the mean of its steps. These levels weren't converged in the cell's size or checked against measurements, and a d or f level can depend strongly on the functional from which G₀W₀ starts.", "host's_gap_eV": 2.5, "levels": {"(+1/0)": {"r²SCAN's_level_as_percent_of_HSE06's_gap": 24, "G₀W₀'s_level_above_its_valence_band_eV": 0.68, "as_percent_of_its_gap": 27, "steps": [{"from_charge": 0, "to_charge": 1, "G₀W₀'s_level_with_the_atoms_held_eV": 0.6, "r²SCAN's_relaxation_energy_eV": 0.09}]}, "(0/−1)": {"r²SCAN's_level_as_percent_of_HSE06's_gap": 83, "G₀W₀'s_level_above_its_valence_band_eV": 2.02, "as_percent_of_its_gap": 81, "steps": [{"from_charge": 0, "to_charge": -1, "G₀W₀'s_level_with_the_atoms_held_eV": 2.19, "r²SCAN's_relaxation_energy_eV": 0.16, "change_in_a_larger_supercell_eV": -0.01}]}}}}, "HSE06": {"method": {"name": "HSE06 supercell at one k-point, with the atoms relaxed from where r²SCAN left them after a search in PBEsol, and corrected for its size, with r²SCAN's changes of energy in a larger supercell of 96 atoms", "program": "Our DFT code, after the semilocal runs in VASP 6.6.1, with our own scripts for the search, the relaxations and the size correction", "known_error": "As it's run here, against 33 measured levels of 4d and 5d metals on a site (21 in Si or Ge), this method was 0.12 eV off on average, or 10% of the gap (32% at worst), and mostly too high, where guessing mid-gap is 26% off. Any that it didn't find in the gap (6) count as at its edge. That passed our mark. The tests of the method as it's run here weren't blind: the calculation, and our rules for which values count, were refined after results on those cases had been seen, though nothing was fitted to them."}, "values": {"host_band_gap_eV": 2.29, "stable_charges": [2, 1, 0, -1], "transition_levels": [{"charges": "+2/+1", "above_valence_band_eV": 0.05, "below_conduction_band_eV": 2.23}, {"charges": "+1/0", "above_valence_band_eV": 0.53, "below_conduction_band_eV": 1.76}, {"charges": "0/-1", "above_valence_band_eV": 1.89, "below_conduction_band_eV": 0.39}], "capture_of_a_carrier": {"charge_before": 1, "captures": "electron", "zero_phonon_line_eV": 1.76, "relaxation_energy_eV": 0.1, "mean_phonon_energy_meV": null, "huang_rhys_factor": null, "classical_barrier_to_nonradiative_capture_eV": null, "emission_peak_if_radiative_eV": 1.66, "emission_width_at_300_K_eV": 0.17}}}, "DD-RSH-CAM": {"method": {"name": "DD-RSH-CAM supercell at one k-point, with the atoms relaxed from where r²SCAN left them after a search in PBEsol, and corrected for its size, with r²SCAN's changes of energy in a larger supercell of 96 atoms", "program": "Our DFT code, after the semilocal runs in VASP 6.6.1, with our own scripts for the search, the relaxations and the size correction", "known_error": "As it's run here, against 31 measured levels of 4d and 5d metals on a site (21 in Si or Ge), this method was 0.17 eV off on average, or 13% of the gap (32% at worst), and mostly too high, where guessing mid-gap is 25% off. Any that it didn't find in the gap (6) count as at its edge. That passed our mark. It gave no value for 2 more. The tests of the method as it's run here weren't blind: the calculation, and our rules for which values count, were refined after results on those cases had been seen, though nothing was fitted to them."}, "values": {"host_band_gap_eV": 2.37, "stable_charges": [2, 1, 0, -1], "transition_levels": [{"charges": "+2/+1", "above_valence_band_eV": 0.16, "below_conduction_band_eV": 2.22}, {"charges": "+1/0", "above_valence_band_eV": 0.61, "below_conduction_band_eV": 1.77}, {"charges": "0/-1", "above_valence_band_eV": 1.98, "below_conduction_band_eV": 0.4}], "capture_of_a_carrier": {"charge_before": 1, "captures": "electron", "zero_phonon_line_eV": 1.77, "relaxation_energy_eV": 0.11, "mean_phonon_energy_meV": null, "huang_rhys_factor": null, "classical_barrier_to_nonradiative_capture_eV": null, "emission_peak_if_radiative_eV": 1.66, "emission_width_at_300_K_eV": 0.18}}}}, "formation_energy_from_the_elements_in_mid_gap": {"about": "The guest comes from its element at 0 K, and any atom that it replaces returns to its own, so no compound limits their chemical potentials. The Fermi level is in the middle of HSE06's gap, and each method has its own lowest charge there. The elements have r²SCAN's structures and magnetic orders in each method, but for weak moments and moves worth under 0.05 eV, and any change that r²SCAN found in a larger supercell is added in each. Unless it's noted otherwise, the r²SCAN and rev-vdW-DF2 values are VASP's, shifted by our DFT code's difference from it on single points in r²SCAN. The HSE06 value comes from the same code and supercells as its levels, with no dispersion forces. The rev-vdW-DF2 value comes from single points in VASP on r²SCAN's structures and spins, at each charge within 0.5 eV of the lowest in r²SCAN. HSE06's and rev-vdW-DF2's formation energies haven't been checked against measurements. HSE06's value rests on elemental Re, and a hybrid is poorly suited to a metal with partly filled d bands.", "r²SCAN": {"program": "VASP, shifted towards our DFT code", "charge": 0, "energy_eV": 2.91}, "HSE06": {"program": "our DFT code", "charge": 0, "energy_eV": 3.0, "by_charge_with_fermi_level_at_valence_band_top_eV": {"+2": 2.42, "+1": 2.47, "0": 3.0, "−1": 4.89}}, "rev-vdW-DF2": {"program": "VASP, shifted towards our DFT code", "charge": 0, "energy_eV": 3.03}, "agreement": {"on_the_sign": "they agree", "spread_eV": 0.12, "spread_as_percent_of_the_mean_size": 4}}, "explaining_quantities": {"about": "These are for the first supercell, and the charges that came out stable, except those whose energy is only an estimate. Each functional relaxes from the last one's structure, and stops once it's predicted to gain under 8 meV more (16 in r²SCAN, after its first step), so distances may be a few hundredths of an Å off its own minimum, or still the last one's. One k-point can split bonds that should be equal, by as much as 6% for a soft centre in a narrow gap, and so a splitting of that size doesn't show a real distortion. A guest's move off its site may be false too. Orbitals are Kohn–Sham ones at the supercell's one k-point, which misses the band edges, and count from that functional's own valence-band top with no correction for the cell's charge, so they aren't transition levels. The nearest atoms needn't all be bonded.", "host_band_edges_on_r²SCAN's_structure_with_the_mean_potentials_aligned": {"r²SCAN": {"valence_band_top_eV": 0.0, "conduction_band_bottom_eV": 1.89}, "HSE06": {"valence_band_top_eV": -0.26, "conduction_band_bottom_eV": 2.03}}, "host_static_permittivity_in_r²SCAN_principal_values": [10.9, 10.9, 10.9], "r²SCAN": {"moments_and_shares": "within VASP's atomic spheres", "nearest_atoms_of_the_replaced_atom_Å": {"P": [2.36, 2.36, 2.36, 2.36]}, "by_charge": {"+2": {"nearest_atoms_Å": {"P": [2.31, 2.32, 2.31, 2.31]}, "guest_off_its_site_Å": 0.01, "largest_move_of_a_host_atom_Å": 0.07, "the_cell's_moment_μB": 2, "moment_on_the_guest_μB": 1.3, "highest_filled_orbital": {"eV": -0.53, "percent_on_the_guest": 34}, "lowest_empty_orbital": {"eV": 0.29, "percent_on_the_guest": 64}}, "+1": {"nearest_atoms_Å": {"P": [2.31, 2.31, 2.31, 2.32]}, "guest_off_its_site_Å": 0.01, "largest_move_of_a_host_atom_Å": 0.06, "the_cell's_moment_μB": 1, "moment_on_the_guest_μB": 0.68, "highest_filled_orbital": {"eV": 0.17, "percent_on_the_guest": 63}, "lowest_empty_orbital": {"eV": 0.51, "percent_on_the_guest": 65}}, "0": {"nearest_atoms_Å": {"P": [2.3, 2.3, 2.31, 2.31]}, "guest_off_its_site_Å": 0.01, "largest_move_of_a_host_atom_Å": 0.06, "the_cell's_moment_μB": 0, "highest_filled_orbital": {"eV": 0.41, "percent_on_the_guest": 65}, "lowest_empty_orbital": {"eV": 1.63, "percent_on_the_guest": 50}}, "-1": {"nearest_atoms_Å": {"P": [2.3, 2.3, 2.31, 2.31]}, "guest_off_its_site_Å": 0.09, "largest_move_of_a_host_atom_Å": 0.12, "the_cell's_moment_μB": 1, "moment_on_the_guest_μB": 0.4, "highest_filled_orbital": {"eV": 1.4, "percent_on_the_guest": 50}, "lowest_empty_orbital": {"eV": 1.89, "percent_on_the_guest": 41}}}}, "HSE06": {"moments_and_shares": "Hirshfeld's and Voronoi's, in our DFT code", "nearest_atoms_of_the_replaced_atom_Å": {"P": [2.36, 2.36, 2.36, 2.36]}, "by_charge": {"+2": {"nearest_atoms_Å": {"P": [2.3, 2.3, 2.3, 2.3]}, "guest_off_its_site_Å": 0.02, "largest_move_of_a_host_atom_Å": 0.08, "the_cell's_moment_μB": 2, "moment_on_the_guest_μB": 1.23, "highest_filled_orbital": {"eV": -0.59, "percent_on_the_guest": 17}, "lowest_empty_orbital": {"eV": 0.77, "percent_on_the_guest": 44}}, "+1": {"nearest_atoms_Å": {"P": [2.3, 2.3, 2.3, 2.3]}, "guest_off_its_site_Å": 0.01, "largest_move_of_a_host_atom_Å": 0.07, "the_cell's_moment_μB": 1, "moment_on_the_guest_μB": 0.65, "highest_filled_orbital": {"eV": 0.03, "percent_on_the_guest": 40}, "lowest_empty_orbital": {"eV": 1.05, "percent_on_the_guest": 47}}, "0": {"nearest_atoms_Å": {"P": [2.29, 2.3, 2.3, 2.3]}, "guest_off_its_site_Å": 0.01, "largest_move_of_a_host_atom_Å": 0.08, "the_cell's_moment_μB": 0, "highest_filled_orbital": {"eV": 0.3, "percent_on_the_guest": 43}, "lowest_empty_orbital": {"eV": 2.08, "percent_on_the_guest": 28}}, "-1": {"nearest_atoms_Å": {"P": [2.29, 2.29, 2.3, 2.3]}, "guest_off_its_site_Å": 0.11, "largest_move_of_a_host_atom_Å": 0.14, "the_cell's_moment_μB": 1, "moment_on_the_guest_μB": 0.45, "highest_filled_orbital": {"eV": 1.41, "percent_on_the_guest": 32}, "lowest_empty_orbital": {"eV": 2.35, "percent_on_the_guest": 20}}}}, "DD-RSH-CAM": {"moments_and_shares": "Hirshfeld's and Voronoi's, in our DFT code", "nearest_atoms_of_the_replaced_atom_Å": {"P": [2.35, 2.35, 2.35, 2.35]}, "by_charge": {"+2": {"no_atom_moved_in_this_functional": true, "nearest_atoms_Å": {"P": [2.3, 2.31, 2.3, 2.3]}, "guest_off_its_site_Å": 0.01, "largest_move_of_a_host_atom_Å": 0.07, "the_cell's_moment_μB": 2, "moment_on_the_guest_μB": 1.34, "highest_filled_orbital": {"eV": -0.64, "percent_on_the_guest": 11}, "lowest_empty_orbital": {"eV": 1.01, "percent_on_the_guest": 45}}, "+1": {"no_atom_moved_in_this_functional": true, "nearest_atoms_Å": {"P": [2.3, 2.3, 2.3, 2.31]}, "guest_off_its_site_Å": 0.01, "largest_move_of_a_host_atom_Å": 0.06, "the_cell's_moment_μB": 1, "moment_on_the_guest_μB": 0.69, "highest_filled_orbital": {"eV": 0.01, "percent_on_the_guest": 39}, "lowest_empty_orbital": {"eV": 1.27, "percent_on_the_guest": 46}}, "0": {"nearest_atoms_Å": {"P": [2.29, 2.29, 2.3, 2.3]}, "guest_off_its_site_Å": 0.01, "largest_move_of_a_host_atom_Å": 0.07, "the_cell's_moment_μB": 0, "highest_filled_orbital": {"eV": 0.25, "percent_on_the_guest": 42}, "lowest_empty_orbital": {"eV": 2.23, "percent_on_the_guest": 27}}, "-1": {"nearest_atoms_Å": {"P": [2.29, 2.29, 2.3, 2.3]}, "guest_off_its_site_Å": 0.12, "largest_move_of_a_host_atom_Å": 0.13, "the_cell's_moment_μB": 1, "moment_on_the_guest_μB": 0.47, "highest_filled_orbital": {"eV": 1.41, "percent_on_the_guest": 31}, "lowest_empty_orbital": {"eV": 2.5, "percent_on_the_guest": 18}}}}}, "structure": {"host": {"relaxed_in": "r²SCAN", "relaxed_by": "our DFT code", "cell": {"a": 5.459}, "sites": [["Ga", "3c", 0, 0.5, 0.5], ["Al", "1a", 0, 0, 0], ["P", "4e", 0.25, 0.25, 0.25]], "starting_structure": "an ordered model of a disordered alloy, made by putting other elements into a structure from the Materials Project or the Crystallography Open Database and relaxing it with the learned potential PET-OMat"}, "defect_in_r²SCAN": {"supercell_vectors_Å": [[-5.459, -5.459, 5.459], [-5.459, 5.459, 5.459], [-5.459, 0.0, -10.919]], "the_16_nearest_atoms_from_the_guest_by_charge_Å": {"+2": [["P", 1.33, -1.34, -1.33], ["P", 1.34, 1.34, 1.33], ["P", -1.33, -1.35, 1.33], ["P", -1.33, 1.34, -1.34], ["Ga", -2.74, 0.05, 2.75], ["Ga", 0.07, -2.75, 2.74], ["Ga", -0.04, 2.75, 2.75], ["Ga", -2.74, -2.76, -0.07], ["Ga", -0.06, -2.75, -2.76], ["Ga", -2.76, 2.75, 0.04], ["Ga", 2.75, -2.76, 0.06], ["Ga", 0.05, 2.75, -2.76], ["Ga", 2.76, -0.06, 2.75], ["Ga", -2.75, -0.06, -2.76], ["Ga", 2.76, 0.05, -2.76], ["Ga", 2.77, 2.75, -0.05]], "+1": [["P", 1.34, 1.34, 1.32], ["P", -1.33, 1.34, -1.33], ["P", 1.33, -1.35, -1.33], ["P", -1.33, -1.36, 1.33], ["Ga", -2.73, 0.04, 2.74], ["Ga", 0.04, -2.74, 2.73], ["Ga", -0.01, 2.74, 2.74], ["Ga", -0.03, -2.74, -2.74], ["Ga", 2.75, -0.04, 2.73], ["Ga", -2.74, -0.04, -2.74], ["Ga", -2.73, -2.75, -0.03], ["Ga", -2.74, 2.74, 0.02], ["Ga", 0.03, 2.74, -2.75], ["Ga", 2.74, -2.75, 0.02], ["Ga", 2.74, 0.04, -2.75], ["Ga", 2.76, 2.74, -0.03]], "0": [["P", 1.33, 1.33, 1.33], ["P", -1.33, 1.33, -1.33], ["P", 1.34, -1.34, -1.33], ["P", -1.33, -1.34, 1.33], ["Ga", -2.72, 0.01, 2.73], ["Ga", -2.72, -0.01, -2.73], ["Ga", 0.0, 2.73, 2.72], ["Ga", -2.73, 2.73, 0.01], ["Ga", 0.01, -2.73, 2.73], ["Ga", 0.02, 2.73, -2.73], ["Ga", 2.73, -0.01, 2.72], ["Ga", -2.72, -2.73, -0.01], ["Ga", 2.73, 2.73, -0.01], ["Ga", -0.01, -2.73, -2.73], ["Ga", 2.73, 0.01, -2.73], ["Ga", 2.73, -2.73, 0.01]], "-1": [["P", 1.31, 1.38, 1.29], ["P", -1.3, 1.38, -1.3], ["P", 1.4, -1.22, -1.38], ["P", -1.4, -1.22, 1.38], ["Ga", 0.02, -2.62, -2.72], ["Ga", -0.01, -2.62, 2.72], ["Ga", -2.73, -2.63, 0.02], ["Ga", 2.74, -2.63, -0.02], ["Ga", 2.72, 0.09, 2.7], ["Ga", -2.71, 0.1, -2.71], ["Ga", 0.02, 2.79, 2.69], ["Ga", -0.01, 2.79, -2.7], ["Ga", -2.7, 2.8, -0.01], ["Ga", -2.76, 0.1, 2.76], ["Ga", 2.71, 2.8, 0.01], ["Ga", 2.77, 0.09, -2.76]]}}}, "notes": {"on all the methods": ["Charges from +4 to −4 were calculated, in a supercell of 48 atoms whose images lie 9.5 Å apart. There, at one mean-value k-point, away from Γ, VASP relaxed 62 defect structures with PBEsol, and then, with r²SCAN, the best at each charge that the defect held. A relaxation stops, often at its first step in the second functional, once it is predicted to gain under 4 meV more in the first or 8 meV in the second (16 after its first step), and that gain is counted. One that runs out of steps may have up to 50 meV left. The size correction (after Kumagai and Oba) uses a static permittivity of 10.9. Of the structures in PBEsol, 28 began from random distortions, at charges of +2, +1, 0, −1 and −2. Where PBEsol left other forms near the best there, the lowest few were relaxed in r²SCAN too. That stage found no clearly lower state that is counted.", "Only the nearest neighbours are listed, so longer bonds may be left out.", "Every value leaves out spin–orbit coupling, which in r²SCAN narrows the host's gap by 0.02 eV (1%). It is strong in the 5d shell of Re, so any level or spin that involves that shell is less sure.", "The host was relaxed with its symmetry kept. On a coarser k-mesh that both codes took, VASP's gap with the supercell's PAW files differs from our DFT code's in HSE06 by +0.000 eV (+0.0%), and in DD-RSH-CAM by +0.007 eV (+0.3%).", "DD-RSH-CAM's share of exact exchange comes from the electronic permittivity in r²SCAN, and wasn't made self-consistent. Fitted to the screening in the random-phase approximation on r²SCAN's bands, its inverse range is 1.25 Å⁻¹.", "The search can still miss a lower structure. In 91 settled defects of a random sample, twelve further random starting structures at each charge that they held lowered the least energy at some Fermi level by over 0.1 eV in 11, in r²SCAN's first supercell. The median of those falls was 0.4 eV (17% of the gap), and the largest 1.9 eV. Counting unstable charges too, 27 of 424 states fell by over 0.1 eV. This record's values include no such further random structures.", "To scale any error here, 0.1 eV is 4.4% of this crystal's gap in HSE06. The tests and other runs of ours that the methods' notes cite mostly used earlier builds of the programs."], "on r²SCAN": ["Aligned by the mean electrostatic potential, HSE06's valence-band top lies 0.26 eV below r²SCAN's, and its conduction-band bottom 0.14 eV above r²SCAN's, whose gap is 1.89 eV with the supercell's settings. Unless it is said below, a deep level stays put while those edges move, so its depth changes by that edge's shift.", "With r²SCAN, VASP also relaxed the states that are stable or nearly so in a larger supercell, of 96 atoms whose images lie 13.4 Å apart, and corrected them likewise. That changed their energies by −0.21 eV at +2, −0.15 eV at +1, −0.16 eV at 0, −0.16 eV at −1 and −0.17 eV at −2. The results include those changes, while the structures and the relaxation that follows a capture are the first cell's. Any other charge takes the change of the nearest one that was repeated. Counting from the valence-band top, the first cell alone gave (+2/+1) at 0.09 eV; (+1/0) at 0.56 eV; (0/−1) at 1.90 eV. A still larger cell might move the formation energy by up to as much again, either way.", "At a charge of +2, with two unpaired electrons and 75% of the atoms' spin on one Re, it has 4 P at 2.31 Å, where Al had 4 P at 2.36 Å. At a charge of +1, with one unpaired electron and 76% of the atoms' spin on one Re, it has 4 P at 2.31 Å, where Al had 4 P at 2.36 Å. At a charge of 0, it has 4 P at 2.31 Å, where Al had 4 P at 2.36 Å. At a charge of −1, with one unpaired electron and 61% of the atoms' spin on one Re, it has 4 P at 2.31 Å, where Al had 4 P at 2.36 Å.", "These energies put the crystal 3 meV per atom above its competing phases of other formulas, which is within the functional's error, so it is taken as level with them, which narrows the chemical potentials' range or fixes them.", "At a charge of +1 the defect can capture an electron from the conduction-band bottom, which frees 1.73 eV. The atoms then move, by 0.9 amu^½ Å in mass-weighted distance, and give 0.10 eV to phonons, so the emission peaks at 1.63 eV. Of that relaxation, 0.04 eV is the correction for the cell's size, mostly for the ions' polarisation beyond it. The motion and its forces are only those within the cell. They relax too little within the cell for the phonons' energy to be told from noise, but by a classical estimate the band is 0.17 eV wide at half its height at 300 K. As it came, that energy is 31 meV, for a Huang–Rhys factor of 3.3, which is only for information. The two states' parabolas cross 6.5 eV up, which is the classical barrier to capture without light. Any error in HSE06's gap passes into these energies. This isn't the light of a transition within Re's own d or f shells, which wasn't calculated. With so little relaxation the barrier can't be told from noise either. In our tests of an earlier version of this method in GaN, emission peaks were 0.15 to 0.9 eV too low, or 4 to 26% of its gap.", "Where Re has a partly filled d or f shell, its levels are less sure, since r²SCAN misplaces such a shell. That near the valence-band top, and at so high a charge, (+2/+1) may not lie in the gap at all, given the error of the correction for the cell's size.", "With the Fermi level at the valence-band top, the formation energy is 3.21 eV at a charge of +4 and 12.39 eV at −4. By these runs those charges are never stable, and in a larger cell the defect may not keep them.", "At a charge of +3, where it isn't stable, the last carriers may be the band's own, which only so small a cell holds near the defect. The level (+2/+1) lies inside r²SCAN's own valence band, and would leave the gap if it moved with that edge to HSE06's.", "The chemical potentials rest on energies at 0 K in r²SCAN, by our DFT code, of the elements, the host and any competing phases, each relaxed within its symmetry and searched for lower magnetic states in small cells. Those phases were picked from lists of known and predicted crystals by earlier calculations and learned potentials' estimates, so one may have been missed. Unmeasured cells that seem to be only the host with a little of the guest weren't counted."], "on HSE06": ["Our DFT code then relaxed the perfect cell and ten of the defect's structures in HSE06, on the same lattice. The perfect cell's atoms hardly moved. The valence-band top and the gap of 2.29 eV are HSE06's by our DFT code for the crystal's own cell, whose atoms were relaxed likewise, but on a k-mesh and with its symmetry kept. That hardly changed the gap.", "At each structure's end our DFT code searched for a lower electronic state, with the net spin free. The atoms were held in that search, so it can miss a state that is lower only once they have moved. For the states that count it found none more than 0.03 eV lower.", "With r²SCAN, VASP also relaxed the states that are stable or nearly so in a larger supercell, of 96 atoms whose images lie 13.4 Å apart, and corrected them likewise. That changed their energies by −0.21 eV at +2, −0.15 eV at +1, −0.16 eV at 0, −0.16 eV at −1 and −0.17 eV at −2. HSE06 wasn't run in that cell, and its energies at those charges are given the same changes. Any other charge takes the change of the nearest one that was repeated.", "As the Fermi level rises through the gap, the defect's charge goes from +2 to +1, then 0, then −1. (+2/+1) lies 0.05 eV above the valence-band top and 2.23 eV below the conduction-band bottom. (+1/0) lies 0.53 eV above the valence-band top and 1.76 eV below the conduction-band bottom. (0/−1) lies 1.89 eV above the valence-band top and 0.39 eV below the conduction-band bottom.", "Counting from the valence-band top, the study from r²SCAN's energies, in the same gap, has (+2/+1) at 0.14 eV; (+1/0) at 0.56 eV; (0/−1) at 1.89 eV.", "At a charge of +2, with two unpaired electrons and 62% of the atoms' spin on one Re, it has 4 P at 2.30 Å, where Al had 4 P at 2.36 Å. At a charge of +1, with one unpaired electron and 65% of the atoms' spin on one Re, it has 4 P at 2.30 Å, where Al had 4 P at 2.36 Å. At a charge of 0, it has 4 P at 2.30 Å, where Al had 4 P at 2.36 Å. At a charge of −1, with one unpaired electron and 45% of the atoms' spin on one Re, it has 4 P at 2.30 Å, where Al had 4 P at 2.36 Å.", "The defect's own relaxation in HSE06 gained 0.02 eV at +4, 0.01 eV at +3, 0.01 eV at +2, 0.00 eV at +1, 0.00 eV at 0, 0.00 eV at −1, 0.01 eV at −2, 0.01 eV at −3 and 0.01 eV at −4.", "At a charge of +1 the defect can capture an electron from the conduction-band bottom, which frees 1.76 eV. The atoms then move, by 0.9 amu^½ Å in mass-weighted distance, and give 0.10 eV to phonons, so the emission peaks at 1.66 eV. Of that relaxation, 0.04 eV is the correction for the cell's size, mostly for the ions' polarisation beyond it. The motion and its forces are only those within the cell. They relax too little within the cell for the phonons' energy to be told from noise, but by a classical estimate the band is 0.17 eV wide at half its height at 300 K. As it came, that energy is 33 meV, for a Huang–Rhys factor of 3.0, which is only for information. The two states' parabolas cross 7.0 eV up, which is the classical barrier to capture without light. Any error in HSE06's gap passes into these energies. This isn't the light of a transition within Re's own d or f shells, which wasn't calculated. With so little relaxation the barrier can't be told from noise either. This hybrid's light, as it's calculated here, wasn't checked against measurement.", "Where Re has a partly filled d or f shell, its levels are less sure, since its starting structures and spins come from semilocal functionals, and a hybrid too can misplace such a shell. That near the valence-band top, and at so high a charge, (+2/+1) may not lie in the gap at all, given the error of the correction for the cell's size."], "on DD-RSH-CAM": ["Our DFT code then relaxed the perfect cell and ten of the defect's structures in DD-RSH-CAM, on the same lattice. The perfect cell's atoms moved by up to 0.01 Å, which gained 0.01 eV, and the defect's structures were given the same moves beforehand. The valence-band top and the gap of 2.38 eV are DD-RSH-CAM's by our DFT code for the crystal's own cell, whose atoms were relaxed likewise, but on a k-mesh and with its symmetry kept. That widened the gap by 0.01 eV. DD-RSH-CAM's share of exact exchange falls from 100% at short range to 11% at long range, which is the inverse of the crystal's electronic permittivity, and is half way between at 0.4 Å.", "At each structure's end our DFT code searched for a lower electronic state, with the net spin free. The atoms were held in that search, so it can miss a state that is lower only once they have moved. For the states that count it found none more than 0.03 eV lower.", "With r²SCAN, VASP also relaxed the states that are stable or nearly so in a larger supercell, of 96 atoms whose images lie 13.4 Å apart, and corrected them likewise. That changed their energies by −0.21 eV at +2, −0.15 eV at +1, −0.16 eV at 0, −0.16 eV at −1 and −0.17 eV at −2. DD-RSH-CAM wasn't run in that cell, and its energies at those charges are given the same changes. Any other charge takes the change of the nearest one that was repeated.", "As the Fermi level rises through the gap, the defect's charge goes from +2 to +1, then 0, then −1. (+2/+1) lies 0.16 eV above the valence-band top and 2.22 eV below the conduction-band bottom. (+1/0) lies 0.61 eV above the valence-band top and 1.77 eV below the conduction-band bottom. (0/−1) lies 1.98 eV above the valence-band top and 0.40 eV below the conduction-band bottom.", "Counting from the valence-band top, the study from r²SCAN's energies, in HSE06's gap of 2.3 eV, has (+2/+1) at 0.14 eV; (+1/0) at 0.56 eV; (0/−1) at 1.89 eV. That puts (+2/+1) 2.14 eV, (+1/0) 1.73 eV and (0/−1) 0.40 eV below HSE06's conduction-band bottom.", "At a charge of +2, with two unpaired electrons and 67% of the atoms' spin on one Re, it has 4 P at 2.30 Å, where Al had 4 P at 2.35 Å. At a charge of +1, with one unpaired electron and 69% of the atoms' spin on one Re, it has 4 P at 2.30 Å, where Al had 4 P at 2.35 Å. At a charge of 0, it has 4 P at 2.29 Å, where Al had 4 P at 2.35 Å. At a charge of −1, with one unpaired electron and 47% of the atoms' spin on one Re, it has 4 P at 2.30 Å, where Al had 4 P at 2.35 Å.", "The defect's own relaxation in DD-RSH-CAM gained 0.02 eV at +4, 0.01 eV at +3, 0.00 eV at +2, 0.00 eV at +1, 0.00 eV at 0, 0.00 eV at −1, 0.01 eV at −2, 0.01 eV at −3 and 0.01 eV at −4.", "At a charge of +1 the defect can capture an electron from the conduction-band bottom, which frees 1.77 eV. The atoms then move, by 1.1 amu^½ Å in mass-weighted distance, and give 0.11 eV to phonons, so the emission peaks at 1.66 eV. Of that relaxation, 0.04 eV is the correction for the cell's size, mostly for the ions' polarisation beyond it. The motion and its forces are only those within the cell. They relax too little within the cell for the phonons' energy to be told from noise, but by a classical estimate the band is 0.18 eV wide at half its height at 300 K. As it came, that energy is 30 meV, for a Huang–Rhys factor of 3.6, which is only for information. The two states' parabolas cross 6.2 eV up, which is the classical barrier to capture without light. Any error in DD-RSH-CAM's gap passes into these energies. This isn't the light of a transition within Re's own d or f shells, which wasn't calculated. With so little relaxation the barrier can't be told from noise either. This hybrid's light, as it's calculated here, wasn't checked against measurement.", "Where Re has a partly filled d or f shell, its levels are less sure, since its starting structures and spins come from semilocal functionals, and a hybrid too can misplace such a shell. That near the valence-band top, and at so high a charge, (+2/+1) may not lie in the gap at all, given the error of the correction for the cell's size."]}, "run_times": ["HSE06 single point, with a search for lower states, in our DFT code, 2 runs (48 atoms): 53 to 89 s each on 8 vCPUs (AMD EPYC, Intel Xeon).", "HSE06 relaxation, with a search for lower states, in our DFT code, 11 runs (48 atoms): 38 to 691 s each on 8 vCPUs (AMD EPYC, Intel Xeon).", "HSE06 band edges of the host in our DFT code, 2 runs (8 atoms): 6 to 7 s each on 16 vCPUs (AMD EPYC, Intel Xeon).", "HSE06 relaxation of the host's own cell in our DFT code (8 atoms): 9 s on 8 vCPUs (AMD EPYC).", "DD-RSH-CAM single point, with a search for lower states, in our DFT code, 2 runs (48 atoms): 66 to 272 s each on 8 vCPUs (AMD EPYC, Intel Xeon).", "DD-RSH-CAM relaxation, with a search for lower states, in our DFT code, 11 runs (48 atoms): 201 to 799 s each on 8 vCPUs (AMD EPYC, Intel Xeon).", "DD-RSH-CAM band edges of the host in our DFT code, 2 runs (8 atoms): 9 s each on 16 vCPUs (AMD EPYC).", "DD-RSH-CAM relaxation of the host's own cell in our DFT code (8 atoms): 35 s on 8 vCPUs (Intel Xeon).", "HSE06 single point of a reference in our DFT code, 2 runs (1 to 2 atoms): 9 to 20 s each on 8 vCPUs (AMD EPYC).", "r²SCAN single point, with a search for lower states, in our DFT code, 5 runs (48 atoms): 25 to 157 s each on 8 vCPUs (AMD EPYC, Intel Xeon).", "r²SCAN single point of a reference in our DFT code, 2 runs (1 to 2 atoms): 3 to 13 s each on 8 vCPUs (AMD EPYC, Intel Xeon).", "G₀W₀ of the host in our DFT code (8 atoms): 7 s on 16 vCPUs (Intel Xeon).", "G₀W₀ of a doped supercell in our DFT code (48 atoms): 58 s on 16 vCPUs (AMD EPYC)."]}